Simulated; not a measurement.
{"formula": "Ni2AsTe2", "space_group": "P6_3/mmc", "property": "Bader charges", "method": {"name": "r²SCAN+rVV10, with Bader's analysis of the density", "program": "our DFT code", "known_error": "In our tests on over 100 crystals, our DFT code's and VASP's mean charges of an element differed by 0.01 e in the median, and by about 0.3 e at most, in perchlorates, where our DFT code's match a calculation with all the electrons."}, "notes": ["A Bader charge is not an oxidation state: in a salt it's usually smaller, and in an alloy it also counts how the atoms share the space.", "Our own script averages the atoms' charges, and gives any maximum of the density on a bond between two like atoms of a non-metal or metalloid to those atoms.", "Electrons between the atoms, as in an electride, count as an atom's unless the density has a maximum there.", "The values leave out spin–orbit coupling."], "values": {"mean_charges_e": {"Ni": 0.07, "As": -0.1, "Te": -0.02}, "mean_basin_volumes_Å3": {"Ni": 11.7, "As": 17.6, "Te": 29.3}}, "structure": {"cell": {"a": 3.729, "c": 16.527}, "sites": [["Ni", "4e", 0, 0, 0.1754], ["As", "2c", "1/3", "2/3", 0.25], ["Te", "4f", "1/3", "2/3", 0.5965]], "relaxed_in": "r²SCAN+rVV10", "starting_structure": "a calculated one, made by putting other elements into a structure from the Materials Project or the Crystallography Open Database and relaxing it with the learned potential PET-OMat"}, "ground_state": {"method": "r²SCAN+rVV10", "program": "our DFT code", "energy_above_hull_meV_per_atom": 10, "magnetic_order": "none"}, "run_times": {"this_property": ["Our DFT code, r²SCAN+rVV10 single point with Bader charges (10 atoms, 507 k-points): 29 s on 4 vCPUs (AMD EPYC)."]}}